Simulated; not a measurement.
{"formula": "BaCd2P2", "space_group": "P-3m1", "property": "refractive index and optical absorption", "method": {"name": "r²SCAN+rVV10 by independent particles, moved to HSE06's gap, without excitons, local fields, phonons or spin–orbit coupling", "program": "dft", "known_error": "In our tests on 54 crystals with direct gaps over 1.2 eV, it missed the refractive index measured below the gap by 3% on average, while Abbe numbers were about a quarter too high, and absorption near the edge was often only half the measured."}, "notes": ["The onsets share the error of HSE06's gap. In our tests on 150 semiconductors to which it gave 1 to 4 eV, HSE06 missed the measured gap by 0.3 eV on average, and was up to about 1 eV too narrow in ionic ones.", "The remaining notes are on the crystal's structure and ground state.", "The gap in r²SCAN+rVV10 is typically 20 to 30% too narrow, by our tests."], "caution": "Some of these results are doubtful; see the notes after them.", "structure": {"cell": {"a": 4.401, "c": 7.554}, "sites": [["Ba", "1a", 0, 0, 0], ["Cd", "2d", "1/3", "2/3", 0.3696], ["P", "2d", "1/3", "2/3", 0.7335]], "relaxed_in": "r²SCAN+rVV10", "starting_structure": "a calculated one from the Materials Project"}, "values": {"refractive_index_at_long_wavelengths": 3.14, "electronic_permittivity": 9.88, "refractive_index_at_589_nm": 3.81, "refractive_index_at_589_nm_by_polarisation": {"across c": 3.81, "along c": 3.8}, "birefringence_at_long_wavelengths": 0.064, "birefringence_at_589_nm": 0.015, "abbe_number": null, "onset_of_direct_absorption_at_1_per_μm_eV": 1.61, "onset_above_band_gap_eV": 0.07, "onset_of_direct_absorption_at_10_per_μm_eV": 2.38, "direct_absorption_at_589_nm_per_μm": 6.9, "efficiency_of_an_ideal_solar_cell_0.5_μm_thick_by_direct_absorption_percent": 29.0}, "ground_state": {"method": "r²SCAN+rVV10", "program": "dft", "energy_above_hull_meV_per_atom": 0, "magnetic_order": "none"}, "notes_on_the_results": {"notes": ["Every transition is moved up by 0.31 eV, which makes the least direct gap 1.54 eV, as in HSE06. That is also its band gap.", "The transition across r²SCAN+rVV10's least direct gap, at Γ, is allowed: its Kane energy 2|p|²/m is 5.74 eV, as a mean over polarisations (8.6 across c and 0.00 along c). That is summed over the 2 transitions within about 0.03 eV of the lowest. Another strong transition lies only 0.12 eV higher, and isn't counted.", "Some polarisation reaches 1 per μm at 1.58 eV, and at 1.69 eV all of them do, a spread of 0.12 eV. By axis, it is first reached at 1.58 eV across c and 1.69 eV along c.", "Up to 9 eV, the mean ε₂, smoothed, has peaks of 13 at 2.8 eV, 14 at 3.9 eV and 12 at 5.1 eV.", "Light of 589 nm lies above the direct gap, so the index there is the real part of a complex one, which we haven't tested and which can change fast with the wavelength. The mean index rises by 0.6095 from 656 to 486 nm, for an Abbe number of 4.6, which doesn't count, since the crystal absorbs at or near those wavelengths.", "Sunlight (AM1.5G) offers 27.5 mA/cm² above the band gap of 1.54 eV, of which a film 500 nm thick on a mirror, with no reflection at its front, absorbs 25.4. With only the radiative loss of a perfect absorber with that gap, a film's efficiency would be 29.0%."]}, "run_times": {"this_property": ["HSE06 single point (5 atoms, 144 k-points): 8 s on 16 vCPUs (AMD EPYC).", "r²SCAN+rVV10 single point with independent-particle optics, 2 runs (5 atoms, 196 k-points): 10 s (1 k-point for the optics, 14 empty bands) and 4.1 min (29 empty bands) on 4 vCPUs (AMD EPYC).", "Together these used 19 vCPU-minutes."]}}